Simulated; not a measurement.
{"formula": "Cr2GeTe6", "space_group": "P-31m", "property": "relaxed structure and formation energy", "method": {"name": "r²SCAN+rVV10", "program": "dft", "known_error": "On layered crystals in our tests, it missed measured formation enthalpies by 0.08 eV per atom and volumes by 1.9% on average. Its competing phases and elements may have used any of our builds. Put on one zero, their energies agreed within 0.13 meV per atom in nine of ten, but about one magnetic run in fifty ended in another state."}, "notes": ["A learned potential took the relaxation's first steps, and DFT finished it. No distortion of lower symmetry was looked for, except any that an order of spins or orbitals brings, so the crystal may be unstable against one.", "The values with spin–orbit coupling rest on a further run, with no atom moved and the spins started along c. All the others leave it out.", "The hull is built from a list of measured and predicted phases of these elements, in the same method. Most of those were relaxed by a learned potential and then loosely by DFT, which in a few left the potential's cell as it was.", "In our tests the cohesive energies of 22 transition metals missed by 0.4 eV per atom on average, and a compound carries its elements' errors in proportion.", "The states at the Fermi level are averaged over about 0.1 eV.", "Our list of phases has no other structure of this formula, so none was compared.", "r²SCAN+rVV10 can give a metal moments that are too large, or that the real one lacks, and can choose the wrong order."], "caution": "Some of these results are doubtful; see the notes after them.", "structure": {"cell": {"a": 7.002, "c": 5.579}, "sites": [["Cr", "2c", "1/3", "2/3", 0], ["Ge", "1a", 0, 0, 0], ["Te", "6k", 0.3508, 0, 0.2643]], "relaxed_in": "r²SCAN+rVV10", "before_relaxation": {"source": "a calculated one from the Alexandria database", "space_group": "P-31m", "cell": {"a": 6.945, "c": 5.787}, "sites": [["Cr", "2c", "1/3", "2/3", 0], ["Ge", "1a", 0, 0, 0], ["Te", "6k", 0.3551, 0, 0.2579]]}}, "values": {"formation_energy_eV_per_atom": -0.233, "energy_above_hull_meV_per_atom": 62, "cohesive_energy_eV_per_atom": 3.19, "band_gap_eV": 0.0, "states_at_fermi_level_per_eV_per_atom": 0.47, "unenhanced_sommerfeld_coefficient_mJ_per_K2_per_mol_of_atoms": 1.1, "density_g_per_cm3": 6.6, "volume_Å3_per_atom": 26.32, "magnetic_order": "antiferromagnetic", "kind_of_order_is_decided_in_this_method": true, "net_moment_μB_per_formula_unit": 0.0, "formation_energy_with_spin_orbit_eV_per_atom": -0.239, "band_gap_with_spin_orbit_eV": 0.0, "states_at_fermi_level_with_spin_orbit_per_eV_per_atom": 0.4, "dimensions_of_bonding": 2, "is_polar": false, "nearest_neighbours_Å": {"Cr–Te": 2.71, "Ge–Te": 2.86}, "neighbours": {"Cr": "6 Te at 2.71 Å [CrTe₆ octahedron, angles 84 to 93°]", "Ge": "6 Te at 2.86 Å [GeTe₆ octahedron, angles 84 to 96°]", "Te": "2 Cr at 2.71 Å and 1 Ge at 2.86 Å"}, "lowest_mixture_of_other_formulas": [{"formula": "CrGeTe3", "space_group": "R-3", "share_of_atoms": 0.556, "formation_energy_eV_per_atom": -0.301, "structure_is_from": "the Materials Project"}, {"formula": "Cr5Te8", "space_group": "C2/m", "share_of_atoms": 0.289, "formation_energy_eV_per_atom": -0.442, "structure_is_from": "the Materials Project"}, {"formula": "Te", "share_of_atoms": 0.156}], "energy_above_that_mixture_meV_per_atom": 62}, "notes_on_the_results": {"notes": ["Through its 6 Te, Cr shares edges with 3 Cr and 3 Ge. Through its 6 Te, Ge shares edges with 6 Cr.", "The strongest bonds, judged by their lengths, form layers, and the shortest contact between those is Te–Te at 3.36 Å.", "The formation energy is relative to antiferromagnetic bcc Cr, diamond Ge and trigonal Te.", "The Cr ions lie on a symmetry axis and, by a rough count from the net moment, may have their d level partly filled. Uniform strains that split it led to no clearly lower state, but no run started from a Jahn–Teller distortion that alternates from ion to ion. So r²SCAN+rVV10 could have missed a gap that needs such a distortion, or an order of the orbitals or charges."]}, "run_times": {"relaxation_and_ground_state": ["The learned potential PET-OMat, first guess at the structure, which DFT may not use (9 atoms): 8 s on 4 vCPUs (AMD EPYC).", "r²SCAN+rVV10 single point, 11 runs: from 11 s (9 atoms, 150 k-points, light settings) to 25 s (9 atoms, 80 k-points, spin-polarised, light settings) on 4 vCPUs (AMD EPYC), summing to 3.1 min.", "r²SCAN+rVV10 single point, 8 runs (18 atoms, spin-polarised, light settings): from 7 s (75 k-points) to 18 s (96 k-points) on 16 vCPUs (AMD EPYC), summing to 88 s.", "r²SCAN+rVV10 relaxation, 4 runs (spin-polarised): from 17 s (9 atoms, 252 k-points, 5 steps) to 40 s (18 atoms, 245 k-points, 4 steps) on 16 vCPUs (AMD EPYC), summing to 1.7 min.", "r²SCAN+rVV10 single point with band energies (18 atoms, 245 k-points, bands at 72 k-points, spin-polarised): 47 s on 16 vCPUs (AMD EPYC).", "r²SCAN+rVV10 single point with density of states (18 atoms, 48 k-points, 384-point k-mesh for the density of states, spin-polarised): 19 s on 16 vCPUs (AMD EPYC).", "r²SCAN+rVV10+SOC single point with density of states (18 atoms, 48 k-points, 384-point k-mesh for the density of states): 61 s on 16 vCPUs (AMD EPYC).", "Together these used 97 vCPU-minutes."]}}